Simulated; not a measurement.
{"formula": "CsAs2Se3", "space_group": "Pnma", "property": "point defect", "of": {"defect": "Se vacancy", "site": ["Se", "8d", 0.1151, 0.5117, 0.3372]}, "method": {"name": "DD-RSH-CAM supercell at one k-point, with the atoms held where r²SCAN+rVV10 left them after a search in PBEsol, and corrected for its size", "program": "VASP 6.6.1, with our DFT code for the band gap and the permittivities, and pydefect 0.10.1 for the correction", "known_error": "Seven anion vacancies' levels were 0.2 eV from measured ones on average."}, "notes": ["Charges from +2 to −2 were calculated, in a supercell of 96 atoms whose images lie 14.9 Å apart. There, at one mean-value k-point, away from Γ, VASP relaxed 17 defect structures with PBEsol, and then, with r²SCAN+rVV10, the best at each charge that the defect held. A relaxation stops, often at its first step in the second functional, once it is predicted to gain under 4 meV more in the first or 8 meV in the second, and that gain is counted. One that runs out of steps may have up to 50 meV left. The size correction (after Kumagai and Oba) uses a static permittivity of 10.2 to 16.5 by axis. Of three sites it is on the one that is lowest at a charge of 0, by 0.09 and 0.13 eV in PBEsol. Its other charges were started only there, and on another site its levels may differ. Of the four sites that Se has, only three were calculated.", "Only the nearest neighbours are listed, so longer bonds may be left out.", "The remaining notes are on the crystal's structure and ground state.", "The gap in r²SCAN+rVV10 is typically 20 to 30% too narrow, by our tests."], "caution": "Some of these results are doubtful; see the notes after them.", "structure": {"cell": {"a": 14.734, "b": 7.474, "c": 13.357}, "sites": [["Cs", "4c", 0.0808, 0.25, 0.0964], ["Cs", "4c", 0.4061, 0.25, 0.0886], ["As", "4c", 0.2896, 0.25, 0.434], ["As", "4c", 0.4852, 0.25, 0.7785], ["As", "8d", 0.2439, 0.5812, 0.2275], ["Se", "4c", 0.0945, 0.25, 0.5936], ["Se", "4c", 0.3918, 0.25, 0.57], ["Se", "8d", 0.1151, 0.5117, 0.3372], ["Se", "8d", 0.1396, 0.0085, 0.8545]], "relaxed_in": "r²SCAN+rVV10", "starting_structure": "a calculated one from the Materials Project"}, "values": {"host_band_gap_eV": 2.35, "stable_charges": [2, 1, 0, -2], "further_charges_may_be_stable": true, "transition_levels": [{"charges": "+2/+1", "above_valence_band_eV": 0.82, "below_conduction_band_eV": 1.53}, {"charges": "+1/0", "above_valence_band_eV": 1.15, "below_conduction_band_eV": 1.2}, {"charges": "0/-2", "above_valence_band_eV": 2.0, "below_conduction_band_eV": 0.36}]}, "ground_state": {"method": "r²SCAN+rVV10", "program": "our DFT code", "energy_above_hull_meV_per_atom": 0, "magnetic_order": "none"}, "notes_on_the_results": {"notes": ["VASP then ran DD-RSH-CAM on five of the defect's structures and on the perfect cell, with the atoms held. Those are the states that were stable in r²SCAN or might become so, and the hybrid hasn't tested any other charge. The valence-band top is the perfect cell's highest level, moved by r²SCAN's step from its k-point to the true top, and the gap of 2.4 eV is DD-RSH-CAM's by our DFT code. DD-RSH-CAM's share of exact exchange falls from 100% at short range to 14% at long range, which is the inverse of the crystal's electronic permittivity, and is half way between at 0.4 Å.", "As the Fermi level rises through the gap, the defect's charge goes from +2 to +1, then 0, then −2. (+2/+1) lies 0.82 eV above the valence-band top and 1.53 eV below the conduction-band bottom. (+1/0) lies 1.15 eV above the valence-band top and 1.20 eV below the conduction-band bottom. (0/−2) lies 2.00 eV above the valence-band top and 0.36 eV below the conduction-band bottom. It takes more than one electron at once, but there the charge −1 lies 0.02 eV higher, so near that a negative U isn't shown.", "Counting from the valence-band top, the study from r²SCAN+rVV10's energies, in HSE06's gap of 2.1 eV, has (+2/+1) at 0.62 eV; (+1/0) at 0.80 eV; (0/−2) at 1.59 eV. That puts (+2/+1) 1.45 eV, (+1/0) 1.28 eV and (0/−2) 0.49 eV below HSE06's conduction-band bottom.", "At a charge of 0, one Se atom nearby moves 1.2 Å, to lie between two empty sites, and then has 2 As at 2.44 Å, and two As have formed a bond of 2.71 Å. At a charge of +1, with one unpaired electron and 66% of the atoms' spin on one As, its 2 nearest As (at first 2.45 Å away) move by up to 0.6 Å outwards and 0.3 Å inwards. At a charge of −2, one As atom nearby moves 1.1 Å towards the site, and then has 2 Se at 2.41 to 2.69 Å and 1 As at 2.52 Å, and 4 atoms have between them formed 1 As–As bond of 2.52 Å and 1 As–Se bond of 2.84 Å. At a charge of +2, its 2 nearest As (at first 2.45 Å away) move about 0.5 Å outwards, and one As and one Se have formed a bond of 2.68 Å.", "At a charge of −2, DD-RSH-CAM leaves a force of 0.8 eV/Å, net of any in the perfect cell, on an atom, so that state might gain up to some tenths of an eV by relaxing."]}, "run_times": {"this_property": ["Our DFT code, r²SCAN DFPT permittivity and Born charges with their ground state (48 atoms, 12 k-points, further k-points of its own for the field's response): 2.1 min on 16 vCPUs (AMD EPYC).", "Our DFT code, RPA@r²SCAN dielectric matrix at one q-point with its ground state (48 atoms, 2 k-points, 6,136 empty bands, 100 eV screening cutoff): 96 min on 16 vCPUs (Intel Xeon).", "Our DFT code, DD-RSH-CAM single point (48 atoms, 4 k-points): 14 min on 32 vCPUs (Intel Xeon).", "Our DFT code, DD-RSH-CAM's screened stand-in single point with band energies (48 atoms, 4 k-points, bands at 3 k-points): 3.2 h on 32 vCPUs (Intel Xeon).", "Our DFT code, r²SCAN single point, 2 runs (48 atoms): 22 s (12 k-points) and 33 s (45 k-points) on 16 vCPUs (AMD EPYC).", "Our DFT code, r²SCAN single point with band energies, 3 runs (48 atoms): from 36 s (16 k-points, bands at 4 k-points) to 1.9 min (12 k-points, bands at 57 k-points) on 16 vCPUs (AMD EPYC), summing to 4.0 min.", "Our DFT code, HSE06 single point with band energies (48 atoms, 4 k-points, bands at 3 k-points): 1.9 h on 32 vCPUs (AMD EPYC).", "Our DFT code, r²SCAN DFPT Γ-point phonons, permittivity and Born charges with their ground state (48 atoms, 12 k-points, further k-points of its own for the field's response): 8.6 min on 16 vCPUs (AMD EPYC).", "pydefect, finite-size charge corrections, 20 runs: 2 to 3 s each on 4 vCPUs, summing to 42 s.", "Its runs, timed or not, include those on the perfect crystal, and the semilocal search for the defect's structures."]}}